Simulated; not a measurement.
{"formula": "CrIr4Ga3", "space_group": "P4/mmm", "property": "electric field gradients and quadrupole couplings", "method": {"name": "r²SCAN", "program": "dft", "known_error": "These runs use the DFT code's usual PAW data, as the ground state did."}, "notes": ["The gradients are for atoms at rest. Vzz is the tensor's principal value of largest size. A coupling is the size of eQVzz/h, for the isotope's tabulated quadrupole moment Q (Stone, IAEA, INDC(NDS)-0833, 2021). A site's number counts its element's sites in the structure's order.", "Spin–orbit coupling is left out, which can move the gradients at and beside Ir. In our tests it moved some heavy elements' by next to nothing, and Bi's in Bi₂Se₃ by over half.", "The gradients are those of the magnetic state, whose order, uneven filling of the orbitals or slight distortion can give a site a gradient or an asymmetry that the structure's symmetry forbids. Where it makes a site's atoms differ, the largest is given. An NQR line leaves out the hyperfine field of that order, which would split it.", "The remaining notes are on the crystal's structure and ground state.", "r²SCAN puts the magnetic metals Cr, Fe and Co too low in energy beside many of their compounds, so one that has been made can seem unstable, most of all where that element is among its competing phases.", "r²SCAN can give a metal moments that are too large, or that the real one lacks, and can choose the wrong order."], "caution": "Some of these results are doubtful; see the notes after them.", "values": {"sites": {"Cr": {"Vzz_1e21_V_per_m2": -1.78, "asymmetry": 0.0, "isotope": "53Cr", "quadrupole_coupling_size_MHz": 6.47, "highest_NQR_line_MHz": 3.24}, "Ir": {"Vzz_1e21_V_per_m2": -3.32, "asymmetry": 0.16, "Vzz_axis": "along c", "isotope": "191Ir", "quadrupole_coupling_size_MHz": 65.5, "highest_NQR_line_MHz": 32.9}, "Ga1": {"Vzz_1e21_V_per_m2": -2.44, "asymmetry": 0.0, "isotope": "69Ga", "quadrupole_coupling_size_MHz": 10.1, "highest_NQR_line_MHz": 5.03}, "Ga2": {"Vzz_1e21_V_per_m2": 2.65, "asymmetry": 0.01, "isotope": "69Ga", "quadrupole_coupling_size_MHz": 10.9, "highest_NQR_line_MHz": 5.47}, "Ga3": {"Vzz_1e21_V_per_m2": 0.31, "asymmetry": 0.04, "isotope": "69Ga", "quadrupole_coupling_size_MHz": 1.29, "highest_NQR_line_MHz": 0.647}}}, "structure": {"cell": {"a": 4.326, "c": 5.912}, "sites": [["Cr", "1a", 0, 0, 0], ["Ir", "4i", 0, 0.5, 0.2516], ["Ga", "1b", 0, 0, 0.5], ["Ga", "1c", 0.5, 0.5, 0], ["Ga", "1d", 0.5, 0.5, 0.5]], "relaxed_in": "r²SCAN", "starting_structure": "a calculated one from the Alexandria database"}, "ground_state": {"method": "r²SCAN", "program": "dft", "energy_above_hull_meV_per_atom": 8, "magnetic_order": "antiferromagnetic"}, "notes_on_the_results": {"notes": ["At Ir, a coarser mesh of k-points changes the gradient by 8%.", "By Löwdin's projections in the DFT code, Ir's d orbitals hold 8.12 electrons, and dxy + dx²−y² − (dxz + dyz)/2 − dz² is +0.04, with z along the axis of Vzz. These counts move charge from anions to cations, so they compare only between sites with like neighbours, and to about 0.03 electron. A positive imbalance makes Vzz more positive, but uneven p orbitals, which aren't counted, often outweigh it.", "The gradient at Ir is less sure than the known error says.", "At Cr, Ga1, Ga2 and Ga3, a coarser mesh of k-points may change the gradient by up to a quarter, or by 0.04 × 10²¹ V/m² where it is small.", "The remaining notes are on the crystal's structure and ground state.", "The crystal's relaxation began in space group Pmma with 16 atoms in the primitive cell, and ended within 0.03 Å of the higher symmetry of space group P4/mmm."]}, "run_times": {"this_property": ["r²SCAN single point with electric field gradients (32 atoms, 240 k-points, spin-polarised): 52 s on 16 vCPUs (Intel Xeon).", "r²SCAN single point with electric field gradients on a coarser k-mesh as a check (32 atoms, 120 k-points, spin-polarised): 50 s on 16 vCPUs (Intel Xeon).", "r²SCAN single point (32 atoms, 192 k-points, spin-polarised): 1.9 min on 16 vCPUs (Intel Xeon).", "Together these used 58 vCPU-minutes."]}}